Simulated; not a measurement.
{"formula": "La5Sn3Se", "space_group": "P6_3/mcm", "property": "electric field gradients and quadrupole couplings", "method": {"name": "r²SCAN", "program": "dft", "known_error": "In our tests on 74 crystals, none a known magnet or with a U, 83 quadrupole couplings lay typically 10% from the measured ones, but small ones can be far off, and in four salts with nearly degenerate d orbitals Fe's Mössbauer splittings were mostly 1.6 to 3 times too large."}, "notes": ["The gradients are for atoms at rest. Vzz is the tensor's principal value of largest size. A coupling is the size of eQVzz/h, for the isotope's tabulated quadrupole moment Q (Stone, IAEA, INDC(NDS)-0833, 2021). A site's number counts its element's sites in the structure's order.", "Spin–orbit coupling is left out, which can move the gradients at and beside Sn. In our tests it moved some heavy elements' by next to nothing, and Bi's in Bi₂Se₃ by over half.", "The gradients are those of the magnetic state, whose order, uneven filling of the orbitals or slight distortion can give a site a gradient or an asymmetry that the structure's symmetry forbids. Where it makes a site's atoms differ, the largest is given. An NQR line leaves out the hyperfine field of that order, which would split it."], "caution": "Some of these results are doubtful; see the notes after them.", "values": {"sites": {"La1": {"Vzz_1e21_V_per_m2": 2.74, "asymmetry": 0.0, "Vzz_axis": "along c (towards a neighbouring La)", "isotope": "139La", "quadrupole_coupling_size_MHz": 13.6, "highest_NQR_line_MHz": 2.92}, "La2": {"Vzz_1e21_V_per_m2": 6.78, "asymmetry": 0.47, "Vzz_axis": "along c", "isotope": "139La", "quadrupole_coupling_size_MHz": 33.8, "highest_NQR_line_MHz": 7.07}, "Sn": {"Vzz_1e21_V_per_m2": 10.3, "asymmetry": 0.05}, "Se": {"Vzz_1e21_V_per_m2": -2.48, "asymmetry": 0.0}}}, "structure": {"cell": {"a": 9.644, "c": 7.205}, "sites": [["La", "4d", "1/3", "2/3", 0], ["La", "6g", 0.252, 0, 0.25], ["Sn", "6g", 0.6055, 0, 0.25], ["Se", "2b", 0, 0, 0]], "relaxed_in": "r²SCAN", "starting_structure": "a guess, made by putting other elements into another crystal's structure, and relaxing or resizing it with learned potentials"}, "ground_state": {"method": "r²SCAN", "program": "dft", "energy_above_hull_meV_per_atom": 0, "magnetic_order": "ferromagnetic"}, "notes_on_the_results": {"notes": ["At Sn and Se, a coarser mesh of k-points may change the gradient by up to a quarter, or by 0.04 × 10²¹ V/m² where it is small.", "The remaining notes are on the crystal's structure and ground state.", "DFT often gives a metal weak moments that the real one lacks, so this one's may not be real."]}, "run_times": {"this_property": ["r²SCAN single point with electric field gradients, 2 runs (18 atoms, spin-polarised): 75 s (175 k-points) and 1.9 min (441 k-points) on 16 vCPUs (AMD EPYC)."]}}